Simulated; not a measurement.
{"formula": "RuAs2", "space_group": "Pnnm", "property": "relaxed structure and ground state", "method": {"name": "r²SCAN+D3", "program": "dft", "in_general": "The crystal is relaxed with density functional theory in a plane-wave PAW code, using r²SCAN+D3, with spin. That is r²SCAN, a meta-GGA functional, with the D3(BJ) correction for dispersion forces. DFT starts from a learned potential's guess (PET-MAD or PET-OMat) where that lies near the starting structure, and from the starting structure too where the guess goes far. A few collinear magnetic orders are tried wherever a moment survives, and the relaxation keeps the starting symmetry unless such an order lowers it. All this is at 0 K, for perfectly ordered crystals, without zero-point energy, spin–orbit coupling or a Hubbard U. D3 adds an attraction between pairs of atoms, whose strength goes by their elements and their numbers of neighbours. It is used with Becke–Johnson damping and without its three-body term. D4 has one, but its pair terms differ too, since they depend on charges and have other fitted numbers. In the binding between layers, chains or molecules, that difference outweighed the triples in about half of 38 crystals that we compared. For some elements the pairs' strength can change abruptly with the number of neighbours, which put steps of up to 75 meV per atom in the energies of their measured crystals as we scaled the cells. Such steps turned up with Cr, Mn, Fe, Co, Ni, Ge, Mo, Tc, Ru, Pd, In, Sn, W, Re, Tl and Pb, though seldom with some of them."}, "notes": ["The dispersion term of r²SCAN+D3 can change abruptly with an atom's number of neighbours. As we scaled measured crystals' cells, this put steps of up to 7 meV per atom in the energies of some with Ru. We didn't check this crystal or its elements' references for such a step. One could make its cell and energy wrong."], "structure": {"cell": {"a": 5.415, "b": 6.175, "c": 2.981}, "sites": [["Ru", "2a", 0, 0, 0], ["As", "4g", 0.1704, 0.3666, 0]], "relaxed_in": "r²SCAN+D3", "starting_structure": "a measured one from the Crystallography Open Database", "before_relaxation": {"space_group": "Pnnm", "cell": {"a": 5.428, "b": 6.183, "c": 2.968}, "sites": [["Ru", "2a", 0, 0, 0], ["As", "4g", 0.17, 0.3666, 0]]}}, "values": {"volume_Å3_per_atom": 16.61, "density_g_per_cm3": 8.36, "formation_energy_eV_per_atom": -0.483, "band_gap_eV": 0.57, "least_direct_gap_eV": 0.97, "magnetic_order": "none"}, "measured": ["Measured at an unlisted temperature: a = 5.428 Å, b = 6.183 Å and c = 2.968 Å (Acta Chemica Scandinavica A 31, 253, 1977; COD 9009914). The relaxed volume is 0.1% larger. In the measured cell, the relaxed fractional coordinates put every atom within 0.01 Å of its measured place."], "notes_on_the_results": {"notes": ["Relaxed RuAs₂: space group Pnnm, 6 atoms in the primitive cell, 16.61 Å³ per atom, 8.36 g/cm³", "Neighbours: Ru has 6 As (2 at 2.44 and 4 at 2.47 Å) and 2 Ru at 2.98 Å [RuAs₆ octahedron, angles 74 to 106°]. As has 3 Ru (1 at 2.44 and 2 at 2.47 Å) and 1 As at 2.47 Å.", "Formation energy: −0.483 eV per atom, from hcp Ru (space group P6_3/mmc) and grey As (space group R-3m).", "Magnetism: no moments survive from a start with parallel spins.", "Band gap (r²SCAN+D3): 0.57 eV, indirect, from a point near k = (0.5, 0.5, 0.16) to a point near k = (0, 0, 0.25). The least direct gap is 0.97 eV, at a point near k = (0, 0.24, 0.25). Here k is in the reciprocal axes of the conventional cell."]}, "run_times": {"this_calculation": ["r²SCAN+D3 single point, 3 runs (6 atoms): from 5 s (90 k-points, spin-polarised) to 7 s (480 k-points) on 4 vCPUs (AMD EPYC), summing to 18 s.", "r²SCAN+D3 relaxation (6 atoms, 168 k-points, 6 steps): 7 s on 4 vCPUs (AMD EPYC).", "r²SCAN+D3 single point with band energies, 4 runs (6 atoms, 224 k-points): from 4 s (bands at 25 k-points) to 9 s (bands at 228 k-points) on 4 vCPUs (AMD EPYC), summing to 24 s.", "s-dftd3, D3 dispersion energies at several volumes (6 atoms): 1 s on 4 vCPUs (Intel Xeon).", "Together these used 3.3 vCPU-minutes."]}}